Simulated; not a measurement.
{"formula": "La2Pt3Al4Si2", "space_group": "Cmmm", "property": "surface energy and work function", "of": {"face": "(0 1 0)", "terminations": ["half a plane of La, with Si at 1.16 Å beneath it as cut", "half a plane of La, with Pt at 1.27 Å beneath it as cut"]}, "method": {"name": "r²SCAN on a slab", "program": "dft", "known_error": "In our r²SCAN tests, work functions were 0.2 eV too low on average and up to 0.7 (37 faces of 16 crystals), and five elements' mean surface energies within 21% of measurement; compounds' are untested."}, "notes": ["The surface stress is rough: in our test on one face of a metal, it went from 0.8 to 1.9 N/m with the mesh and the thickness.", "The cut leaves half of one plane on each side, and a face that ends in a whole plane can have very different values.", "The cut breaks 16.8 La–Si (3.21 to 3.26 Å), 11.2 La–Al (3.44 to 3.49 Å), 11.2 La–Pt (3.25 Å) and 5.6 Pt–Si (2.43 Å) bonds per nm², for the two new faces together.", "The slab's two sides differ, so its energy and stress are their means, and any pair of numbers is in the order of the terminations.", "The slab is bare and stoichiometric. A learned potential (PET-OMat) chose its cut and starting positions, from which r²SCAN relaxed it, with its middle held. A reconstruction may have been missed, and no other thickness was tried.", "The values leave out spin–orbit coupling."], "values": {"mean_surface_energy_J_per_m2": 1.55, "work_function_eV": [2.37, 2.04], "mean_tensile_surface_stress_averaged_over_directions_N_per_m": 1.0, "outer_atoms_move_out_from_slab_middle_A": [{"La": -0.24}, {"La": -0.37}]}, "structure": {"cell": {"a": 4.18, "b": 23.97, "c": 4.28}, "sites": [["La", "4i", 0, 0.1744, 0], ["Pt", "2a", 0, 0, 0], ["Pt", "4j", 0, 0.3785, 0.5], ["Al", "4i", 0, 0.4395, 0], ["Al", "4j", 0, 0.0594, 0.5], ["Si", "4j", 0, 0.277, 0.5]], "relaxed_in": "r²SCAN", "starting_structure": "a calculated one, made by putting other elements into a structure from the Materials Project or the Crystallography Open Database and relaxing it with the learned potential PET-OMat", "slab": {"atoms": 22, "thickness_A": 12.0, "surface_cell": {"a": 5.98, "b": 5.98, "gamma": 88.6}}}, "ground_state": {"method": "r²SCAN", "program": "dft", "energy_above_hull_meV_per_atom": 18, "magnetic_order": "none"}, "notes_on_the_results": {"notes": ["Another cut of this face gives 1.47 J/m², as the mean of its two sides."]}, "run_times": {"this_property": ["The learned potential PET-OMat, first guess at the structure, which DFT may not use (11 atoms): 12 s on 4 vCPUs (AMD EPYC).", "The learned potential PET-OMat, screening and relaxations of candidate slabs, 3 runs (at most 112 atoms): from 28 s (1 face) to 3.0 min (15 faces) on 16 vCPUs (Intel Xeon), summing to 4.5 min.", "r²SCAN relaxation in a fixed cell, 4 runs (cell with vacuum): from 14 s (11 atoms, 81 k-points, 4 steps) to 56 s (33 atoms, 27 k-points, 5 steps) on 16 vCPUs, summing to 2.4 min.", "r²SCAN single point, 7 runs: from 9 s (11 atoms, 936 k-points) to 1.9 min (33 atoms, 65 k-points, cell with vacuum) on 16 vCPUs, summing to 6.2 min.", "r²SCAN single point (11 atoms, 169 k-points, cell with vacuum): 80 s on 4 vCPUs (Intel Xeon).", "Together these used 3.6 vCPU-hours.", "These runs were for 4 cuts of its faces together."]}}